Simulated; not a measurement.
{"formula": "GeSi", "space_group": "F-43m", "property": "a dopant's or impurity's charge states, levels and formation energy", "of": {"defect": "interstitial F"}, "series": ["Guests between the atoms in GeSi (F-43m)", "F between the atoms in different crystals"], "results": {"r²SCAN": {"method": {"name": "r²SCAN supercell at one k-point, searched from several starting structures in PBEsol, corrected for its size, and set against HSE06's band edges, with the energies of the states that are stable or nearly so from a larger supercell of 128 atoms at four k-points", "program": "VASP 6.6.1 for the supercells and the alignment of the band edges, and our DFT code for the host's permittivities, gap in HSE06 and competing phases, with our own scripts for the search, the relaxations and the size correction", "known_error": "As it's run here, against 10 measured levels of interstitials (all in Si or Ge), this method was 0.08 eV off on average, or 7% of the gap (18% at worst), where guessing mid-gap is 27% off. Any that it didn't find in the gap (2) count as at its edge. That passed our mark. The tests of the method as it's run here weren't blind: the calculation, and our rules for which values count, were refined after results on those cases had been seen, though nothing was fitted to them. Formation energies were checked only for 8 interstitial 3d metals in Si, and were 0.43 eV (16%) from measured ones on average, and mostly too low.", "formation_energies": "They are VASP's, all raised by 0.04 eV, which is our DFT code's difference from it on single points at a charge of −1, each with its own elements. That is because VASP's PAW files here are lighter."}, "values": {"host_band_gap_in_HSE06_eV": 1.09, "stable_charges": [1, -1], "transition_levels": [{"charges": "+1/-1", "above_valence_band_eV": 0.32, "below_conduction_band_eV": 0.78}], "formation_energy_with_fermi_level_at_valence_band_top_eV": {"+1": 2.17, "-1": 2.8}, "formation_energy_with_fermi_level_in_mid_gap_eV": 2.25, "growth_for_these_energies": {"favours_the_defect": "most", "chemical_potentials_from_elements_at_0_K_eV": {"F": -4.24}, "in_equilibrium_with": ["the phases into which the crystal would decompose, in its place", "elemental Si", "solid SiF₄ from the Materials Project"]}}, "bader_charges": {"method": "Bader's partition of r²SCAN's density in our DFT code, on VASP's structures and spins, in units of e. They are usually much smaller than formal charges.", "by_the_cell's_charge": {"+1": {"guest": -0.9, "nearest_neighbours": [{"element": "Ge", "count": 1, "mean_charge": -0.16, "in_the_perfect_crystal": -0.35}, {"element": "Si", "count": 1, "mean_charge": 0.87, "in_the_perfect_crystal": 0.35}]}, "−1": {"guest": -0.91, "nearest_neighbours": [{"element": "Si", "count": 1, "mean_charge": 0.89, "in_the_perfect_crystal": 0.35}]}}}, "second_code": {"method": "Our DFT code repeated the stable states in r²SCAN as single points on VASP's structures and spins, with its own PAW files and its own energies of the elements. It then searched each for a lower electronic state, with the spin free and the atoms held. The structures, the band edges, any change in a larger supercell and any hydrogen-like estimate are taken from the first calculation, so those aren't checked.", "levels_above_valence_band": {"(+1/−1)": {"VASP_eV": 0.32, "dft_eV": 0.33, "difference_as_percent_of_the_gap": 1.3}}, "formation_energy_from_the_elements_in_mid_gap": {"VASP_eV": -2.02, "dft_eV": -1.99, "difference_as_percent": 1.9}, "search_by_charge": {"+1": "It found no state more than 0.05 eV lower.", "−1": "It found no state more than 0.05 eV lower."}}}, "HSE06": {"method": {"name": "HSE06 supercell at one k-point, with the atoms relaxed from where r²SCAN left them after a search in PBEsol, and corrected for its size, with r²SCAN's changes of energy in a larger supercell of 128 atoms at four k-points", "program": "Our DFT code, after the semilocal runs in VASP 6.6.1, with our own scripts for the search, the relaxations and the size correction", "known_error": "As it's run here, against 9 measured levels of interstitials (all in Si or Ge), this method was 0.13 eV off on average, or 12% of the gap (28% at worst), where guessing mid-gap is 26% off. Any that it didn't find in the gap (2) count as at its edge. That missed our pass mark, since it lacked over a fifth of the levels. It gave no value for 1 more. The tests of the method as it's run here weren't blind: the calculation, and our rules for which values count, were refined after results on those cases had been seen, though nothing was fitted to them."}, "values": {"host_band_gap_eV": 1.09, "stable_charges": [1, -1], "transition_levels": [{"charges": "+1/-1", "above_valence_band_eV": 0.34, "below_conduction_band_eV": 0.75}]}}, "DD-RSH-CAM": {"method": {"name": "DD-RSH-CAM supercell at one k-point, with the atoms relaxed from where r²SCAN left them after a search in PBEsol, and corrected for its size, with r²SCAN's changes of energy in a larger supercell of 128 atoms at four k-points", "program": "Our DFT code, after the semilocal runs in VASP 6.6.1, with our own scripts for the search, the relaxations and the size correction", "known_error": "As it's run here, against 9 measured levels of interstitials (all in Si or Ge), this method was 0.23 eV off on average, or 20% of the gap (54% at worst), and mostly too high, where guessing mid-gap is 26% off. Any that it didn't find in the gap (2) count as at its edge. That missed our pass mark, since it lacked over a fifth of the levels. It gave no value for 1 more. The tests of the method as it's run here weren't blind: the calculation, and our rules for which values count, were refined after results on those cases had been seen, though nothing was fitted to them."}, "values": {"host_band_gap_eV": 1.01, "stable_charges": [1, -1], "transition_levels": [{"charges": "+1/-1", "above_valence_band_eV": 0.33, "below_conduction_band_eV": 0.67}]}}}, "agreement": "The functionals r²SCAN, HSE06 and DD-RSH-CAM agree that this defect can turn positive (a donor level) or negative (an acceptor level), and that it is stable at a charge of +1 and −1. A level counts here however deep it is, and needn't dope the crystal. The one level that can be compared is (+1/−1): r²SCAN, HSE06 and DD-RSH-CAM put it 29%, 31% and 33% of the way up their gaps, and differ by 4% of the gap. These results aren't independent: the hybrids start from r²SCAN's structures and spins, or from each other's, and try no other charge, and r²SCAN takes HSE06's band edges.", "formation_energy_from_the_elements_in_mid_gap": {"about": "The guest comes from its element at 0 K, and any atom that it replaces returns to its own, so no compound limits their chemical potentials. The Fermi level is in the middle of HSE06's gap, and each method has its own lowest charge there. The elements have r²SCAN's structures and magnetic orders in each method, but for weak moments and moves worth under 0.05 eV, and any change that r²SCAN found in a larger supercell is added in each. Unless it's noted otherwise, the r²SCAN and rev-vdW-DF2 values are VASP's, shifted by our DFT code's difference from it on single points in r²SCAN. The HSE06 value comes from the same code and supercells as its levels, with no dispersion forces. The rev-vdW-DF2 value comes from single points in VASP on r²SCAN's structures and spins, at each charge within 0.5 eV of the lowest in r²SCAN. HSE06's and rev-vdW-DF2's formation energies haven't been checked against measurements.", "r²SCAN": {"program": "VASP, shifted towards our DFT code", "charge": -1, "energy_eV": -1.99}, "HSE06": {"program": "our DFT code", "charge": -1, "energy_eV": -1.8, "by_charge_with_fermi_level_at_valence_band_top_eV": {"+1": -1.93, "−1": -1.25}}, "rev-vdW-DF2": {"program": "VASP, shifted towards our DFT code", "charge": -1, "energy_eV": -2.14}, "agreement": {"on_the_sign": "they agree", "spread_eV": 0.34, "spread_as_percent_of_the_mean_size": 17}}, "explaining_quantities": {"about": "These are for the first supercell, and the charges that came out stable, except those whose energy is only an estimate. Each functional relaxes from the last one's structure, and stops once it's predicted to gain under 8 meV more (16 in r²SCAN, after its first step), so distances may be a few hundredths of an Å off its own minimum, or still the last one's. One k-point can split bonds that should be equal, by as much as 6% for a soft centre in a narrow gap, and so a splitting of that size doesn't show a real distortion. A guest's move off its site may be false too. Orbitals are Kohn–Sham ones at the supercell's one k-point, which misses the band edges, and count from that functional's own valence-band top with no correction for the cell's charge, so they aren't transition levels. The nearest atoms needn't all be bonded.", "host_band_edges_on_r²SCAN's_structure_with_the_mean_potentials_aligned": {"r²SCAN": {"valence_band_top_eV": 0.0, "conduction_band_bottom_eV": 0.78}, "HSE06": {"valence_band_top_eV": -0.21, "conduction_band_bottom_eV": 0.89}}, "host_static_permittivity_in_r²SCAN_principal_values": [13.0, 13.0, 13.0], "r²SCAN": {"moments_and_shares": "within VASP's atomic spheres", "by_charge": {"+1": {"nearest_atoms_Å": {"Si": [1.71, 3.05], "Ge": [1.97, 2.84]}, "largest_move_of_a_host_atom_Å": 0.64, "the_cell's_moment_μB": 0, "highest_filled_orbital": {"eV": -0.35, "percent_on_the_guest": 0}, "lowest_empty_orbital": {"eV": 1.16, "percent_on_the_guest": 2}}, "-1": {"no_atom_moved_in_this_functional": true, "nearest_atoms_Å": {"Si": [1.89, 2.46, 2.51, 2.52]}, "largest_move_of_a_host_atom_Å": 0.31, "the_cell's_moment_μB": 0, "highest_filled_orbital": {"eV": -0.14, "percent_on_the_guest": 0}, "lowest_empty_orbital": {"eV": 1.27, "percent_on_the_guest": 1}}}}, "HSE06": {"moments_and_shares": "Hirshfeld's and Voronoi's, in our DFT code", "by_charge": {"+1": {"nearest_atoms_Å": {"Si": [1.7, 3.06], "Ge": [1.97, 2.84]}, "largest_move_of_a_host_atom_Å": 0.64, "the_cell's_moment_μB": 0, "highest_filled_orbital": {"eV": -0.42, "percent_on_the_guest": 0}, "lowest_empty_orbital": {"eV": 1.54, "percent_on_the_guest": 2}}, "-1": {"nearest_atoms_Å": {"Si": [1.89, 2.47, 2.52, 2.52]}, "largest_move_of_a_host_atom_Å": 0.3, "the_cell's_moment_μB": 0, "highest_filled_orbital": {"eV": -0.22, "percent_on_the_guest": 0}, "lowest_empty_orbital": {"eV": 1.61, "percent_on_the_guest": 1}}}}, "DD-RSH-CAM": {"moments_and_shares": "Hirshfeld's and Voronoi's, in our DFT code", "by_charge": {"+1": {"nearest_atoms_Å": {"Si": [1.68, 3.06], "Ge": [1.95, 2.86]}, "largest_move_of_a_host_atom_Å": 0.62, "the_cell's_moment_μB": 0, "highest_filled_orbital": {"eV": -0.41, "percent_on_the_guest": 0}, "lowest_empty_orbital": {"eV": 1.44, "percent_on_the_guest": 1}}, "-1": {"nearest_atoms_Å": {"Si": [1.75, 2.55, 2.56, 2.56]}, "largest_move_of_a_host_atom_Å": 0.36, "the_cell's_moment_μB": 0, "highest_filled_orbital": {"eV": -0.2, "percent_on_the_guest": 0}, "lowest_empty_orbital": {"eV": 1.5, "percent_on_the_guest": 1}}}}}, "structure": {"host": {"relaxed_in": "r²SCAN", "relaxed_by": "our DFT code", "cell": {"a": 5.547}, "sites": [["Ge", "4a", 0, 0, 0], ["Si", "4c", 0.25, 0.25, 0.25]], "starting_structure": "a calculated one from the Materials Project"}, "defect_in_r²SCAN": {"supercell_vectors_Å": [[-8.32, 0.0, 8.32], [0.0, 8.32, 8.32], [-8.32, 8.32, 0.0]], "the_16_nearest_atoms_from_the_guest_by_charge_Å": {"+1": [["Si", 0.75, -1.33, -0.76], ["Ge", -1.33, 0.66, 1.3], ["Ge", 1.99, 0.26, -2.01], ["Si", 0.43, 1.78, 2.44], ["Si", -2.46, 1.78, -0.45], ["Ge", 1.85, -2.51, 0.95], ["Ge", -0.97, -2.5, -1.87], ["Si", -2.36, -1.17, 2.34], ["Si", 3.21, 1.65, -0.46], ["Ge", 1.79, 3.03, 0.91], ["Si", 0.44, 1.65, -3.23], ["Ge", -0.93, 3.03, -1.82], ["Si", 3.2, -1.07, 2.32], ["Si", -2.34, -1.07, -3.23], ["Ge", 1.81, 0.29, 3.72], ["Ge", -3.74, 0.29, -1.83]], "-1": [["Si", 1.1, -1.08, 1.1], ["Si", -1.48, -1.28, -1.49], ["Si", -1.51, 1.53, 1.3], ["Si", 1.31, 1.53, -1.51], ["Ge", -0.13, 0.16, 2.74], ["Ge", 2.74, 0.15, -0.13], ["Ge", -0.12, -2.75, -0.12], ["Ge", -2.88, 0.12, -0.11], ["Ge", -0.09, 0.12, -2.88], ["Ge", -0.1, 2.9, -0.11], ["Ge", 2.53, -2.51, 2.53], ["Si", -1.5, -4.06, 1.29], ["Si", -1.5, -1.25, 4.08], ["Si", 1.29, -4.06, -1.5], ["Si", 4.08, -1.25, -1.51], ["Si", 4.08, 1.53, 1.28]]}}}, "notes": {"on all the methods": ["Charges from +1 to −1 were calculated, in a supercell of 54 atoms whose images lie 11.8 Å apart. There, at one mean-value k-point, away from Γ, VASP relaxed 42 defect structures with PBEsol, and then, with r²SCAN, the best at each charge that the defect held. A relaxation stops, often at its first step in the second functional, once it is predicted to gain under 4 meV more in the first or 8 meV in the second (16 after its first step), and that gain is counted. One that runs out of steps may have up to 50 meV left. The size correction (after Kumagai and Oba) uses a static permittivity of 13.0. Of the structures in PBEsol, 24 began from random places, at charges of +1 and −1, and five of these came to no usable end. Where PBEsol left other forms near the best there, the lowest few were relaxed in r²SCAN too. Last, four in PBEsol began from the best structure of a nearby charge. That stage, with its finds carried to nearby charges, lowered the first supercell's own state by 0.06 eV at −1. Since the first supercell's size can decide between close structures, two more of them, at a charge of +1, were relaxed in r²SCAN in a larger one too. No clearly lower state came of that.", "Only its likeliest places and some random ones were calculated, so a lower one may have been missed.", "A guest that takes a host atom's site, and leaves that atom between the others, can count as this defect too, but the search often misses such forms. The values aren't compared with those of the two as separate defects, which may cost less.", "Only the nearest neighbours are listed, so longer bonds may be left out.", "Every value leaves out spin–orbit coupling, which in r²SCAN narrows the host's gap by 0.06 eV (7%).", "The host was relaxed with its symmetry kept. On a coarser k-mesh that both codes took, VASP's gap with the supercell's PAW files differs from our DFT code's in HSE06 by +0.009 eV (+0.9%), and in DD-RSH-CAM by +0.058 eV (+5.8%). The conduction-band bottom is set by our DFT code's gap, so depths below it from VASP's cells would change by as much against VASP's own.", "DD-RSH-CAM's share of exact exchange comes from the electronic permittivity in r²SCAN, and wasn't made self-consistent. Fitted to the screening in the random-phase approximation on r²SCAN's bands, its inverse range is 1.22 Å⁻¹.", "The search can still miss a lower structure. In 91 settled defects of a random sample, twelve further random starting structures at each charge that they held lowered the least energy at some Fermi level by over 0.1 eV in 11, in r²SCAN's first supercell. The median of those falls was 0.4 eV (17% of the gap), and the largest 1.9 eV. Counting unstable charges too, 27 of 424 states fell by over 0.1 eV. This record's values include no such further random structures.", "At a charge of −1, the stage with random starts replaced the search's earlier state, for a gain of under 0.5 eV. That earlier state didn't go on to any larger supercell or hybrid, where it could be the lower. ", "To scale any error here, 0.1 eV is 9.1% of this crystal's gap in HSE06. The tests and other runs of ours that the methods' notes cite mostly used earlier builds of the programs."], "on r²SCAN": ["Aligned by the mean electrostatic potential, HSE06's valence-band top lies 0.21 eV below r²SCAN's, and its conduction-band bottom 0.11 eV above r²SCAN's, whose gap is 0.78 eV with the supercell's settings. Unless it is said below, a deep level stays put while those edges move, so its depth changes by that edge's shift.", "With r²SCAN, VASP also relaxed the states that are stable or nearly so in a larger supercell, of 128 atoms whose images lie 15.7 Å apart, and corrected them likewise. That changed their energies by +0.37 eV at +1, +0.12 eV at 0 and +0.02 eV at −1. In that cell they and the perfect crystal were last relaxed with four k-points in place of one, which by itself changed their energies by up to 0.20 eV. The results include those changes, while the structures are the first cell's. Any other charge takes the change of the nearest one that was repeated. Counting from the valence-band top, the first cell alone gave (+1/−1) at 0.49 eV. A still larger cell might move (+1/−1) by up to as much again, either way.", "The level (+1/−1) takes more than one electron at once (negative U), and there the charge 0 lies 0.28 eV higher by a hydrogen-like estimate.", "At a charge of −1, it has 1 Si at 1.89 Å. At a charge of +1, it has 1 Si at 1.71 Å and 1 Ge at 1.97 Å.", "These energies put the crystal 14 meV per atom above its competing phases of other formulas, which is within the functional's error, so it is taken as level with them, which narrows the chemical potentials' range or fixes them. From its element at 0 K, whatever else that would form, it costs 4.24 eV less.", "F₂ is taken as no richer than at 1000 K and 1 bar, and all else is at 0 K.", "The chemical potentials rest on energies at 0 K in r²SCAN, by our DFT code, of the elements, the host and any competing phases, each relaxed within its symmetry and searched for lower magnetic states in small cells. Those phases were picked from lists of known and predicted crystals by earlier calculations and learned potentials' estimates, so one may have been missed. Unmeasured cells that seem to be only the host with a little of the guest weren't counted.", "The potentials depend on a compound that is made of molecules, and is counted as a solid at 0 K. If it's a gas in a real growth, the defect's cost could differ by an eV or more."], "on HSE06": ["Our DFT code then relaxed the perfect cell and three of the defect's structures in HSE06, on the same lattice. The perfect cell's atoms hardly moved. The valence-band top is the perfect cell's highest level, moved by HSE06's step from its k-point to the true top, and the gap of 1.1 eV is HSE06's by our DFT code.", "At each structure's end our DFT code searched for a lower electronic state, with the net spin free. The atoms were held in that search, so it can miss a state that is lower only once they have moved. For the states that count it found none more than 0.03 eV lower.", "With r²SCAN, VASP also relaxed the states that are stable or nearly so in a larger supercell, of 128 atoms whose images lie 15.7 Å apart, and corrected them likewise. That changed their energies by +0.37 eV at +1, +0.12 eV at 0 and +0.02 eV at −1. In that cell they and the perfect crystal were last relaxed with four k-points in place of one, which by itself changed their energies by up to 0.20 eV. HSE06 wasn't run in that cell, and its energies at those charges are given the same changes. A still larger cell might move a level by up to as much again, either way. Any other charge takes the change of the nearest one that was repeated.", "As the Fermi level rises through the gap, the defect's charge goes from +1 to −1. (+1/−1) lies 0.34 eV above the valence-band top and 0.75 eV below the conduction-band bottom. It takes more than one electron at once (negative U), and there the charge 0 lies 0.31 eV higher by a hydrogen-like estimate.", "Counting from the valence-band top, the study from r²SCAN's energies, in the same gap, has (+1/−1) at 0.31 eV.", "At a charge of −1, it has 1 Si at 1.89 Å. At a charge of +1, it has 1 Si at 1.70 Å and 1 Ge at 1.97 Å.", "The defect's own relaxation in HSE06 gained 0.01 eV at +1, 0.04 eV at 0 and 0.01 eV at −1."], "on DD-RSH-CAM": ["Our DFT code then relaxed the perfect cell and three of the defect's structures in DD-RSH-CAM, on the same lattice. The perfect cell's atoms hardly moved. The valence-band top is the perfect cell's highest level, moved by DD-RSH-CAM's step from its k-point to the true top, and the gap of 1.0 eV is DD-RSH-CAM's by our DFT code. DD-RSH-CAM's share of exact exchange falls from 100% at short range to 8% at long range, which is the inverse of the crystal's electronic permittivity, and is half way between at 0.4 Å.", "At each structure's end our DFT code searched for a lower electronic state, with the net spin free. The atoms were held in that search, so it can miss a state that is lower only once they have moved. For the states that count it found none more than 0.03 eV lower.", "With r²SCAN, VASP also relaxed the states that are stable or nearly so in a larger supercell, of 128 atoms whose images lie 15.7 Å apart, and corrected them likewise. That changed their energies by +0.37 eV at +1, +0.12 eV at 0 and +0.02 eV at −1. In that cell they and the perfect crystal were last relaxed with four k-points in place of one, which by itself changed their energies by up to 0.20 eV. DD-RSH-CAM wasn't run in that cell, and its energies at those charges are given the same changes. A still larger cell might move a level by up to as much again, either way. Any other charge takes the change of the nearest one that was repeated.", "As the Fermi level rises through the gap, the defect's charge goes from +1 to −1. (+1/−1) lies 0.33 eV above the valence-band top and 0.67 eV below the conduction-band bottom. It takes more than one electron at once (negative U), and there the charge 0 lies 0.30 eV higher by a hydrogen-like estimate.", "Counting from the valence-band top, the study from r²SCAN's energies, in HSE06's gap of 1.1 eV, has (+1/−1) at 0.31 eV. That puts (+1/−1) 0.78 eV below HSE06's conduction-band bottom.", "At a charge of −1, it has 1 Si at 1.75 Å. At a charge of +1, it has 1 Si at 1.68 Å and 1 Ge at 1.95 Å.", "The defect's own relaxation in DD-RSH-CAM gained 0.03 eV at +1, 0.06 eV at 0 and 0.05 eV at −1."]}, "run_times": ["HSE06 single point, with a search for lower states, in our DFT code (54 atoms): 15 s on one H100.", "HSE06 relaxation, with a search for lower states, in our DFT code, 3 runs (54 to 55 atoms): 11 to 30 s each on one H200.", "HSE06 band edges of the host in our DFT code (2 atoms): 9 s on 16 vCPUs (AMD EPYC).", "HSE06 relaxation, with a search for lower states, in our DFT code (55 atoms): 16 s on one H100.", "DD-RSH-CAM single point, with a search for lower states, in our DFT code (54 atoms): 23 s on one H100.", "DD-RSH-CAM relaxation, with a search for lower states, in our DFT code (54 atoms): 20 s on one H100.", "DD-RSH-CAM band edges of the host in our DFT code (2 atoms): 17 s on 16 vCPUs (AMD EPYC).", "DD-RSH-CAM relaxation, with a search for lower states, in our DFT code, 3 runs (55 atoms): 26 to 38 s each on one H200.", "HSE06 single point of a reference in our DFT code (2 atoms): 5 s on 8 vCPUs (AMD EPYC).", "r²SCAN single point, with a search for lower states, in our DFT code, 3 runs (54 to 55 atoms): 74 to 78 s each on 8 vCPUs (AMD EPYC, Intel Xeon).", "r²SCAN single point of a reference in our DFT code (2 atoms): 5 s on 8 vCPUs (AMD EPYC)."]}